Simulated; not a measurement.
{"series": "The ions of IrO2X, in the gas", "what_changes": "the ligand X", "about": "These values are gathered from the members' own records, and the series may have further members that aren't given here. A pair of members is compared in the methods that have both. The methods disagree on it if two put it in opposite orders, each by more than any stated margin, and it's otherwise too close to tell if one is within that margin. Signs are counted likewise. A percentage is null where the mean size is within the margin. Agreement between methods doesn't show that they're right.", "quantities": [{"quantity": "the vertical ionisation energy, in eV", "methods_and_checks": ["Single points in PySCF, in a triple-zeta basis with diffuse functions (quadruple zeta for CCSD(T)), on ωB97X-D3(BJ) structures, with a shared spin–orbit shift and, unless the value is vertical, zero-point energy. A member may never have been made. The check that follows covers only the members that are marked as within it. On 24 measured vertical ionisation energies of transition metals' compounds (d⁰ and d¹⁰ halides and oxides, metallocenes and two carbonyls), ωB97M-V is off by a mean of 0.22 eV (2.3%), which passes the limit of 5% that was set beforehand, as do its trends."], "members": [{"member": "IrO2H (X = H)", "ωB97M-V": 11.17, "PBE0-D3(BJ)": 11.02, "r²SCAN-D4": 10.85, "B2GP-PLYP-D3(BJ)": 10.77, "CCSD(T)": 10.91}, {"member": "IrO2F (X = F)", "note": "The double hybrid lies 1.10 eV outside the other functionals' range for this value. Either side may be wrong, as where one determinant describes a species badly. In the reference determinant of B2GP-PLYP-D3(BJ), IrO2F⁺ at the neutral's structure is a mixture of spins (⟨S²⟩ is 1.06, against 0.75 for a pure doublet), which makes B2GP-PLYP-D3(BJ) less sure.", "ωB97M-V": 11.14, "PBE0-D3(BJ)": 11.01, "r²SCAN-D4": 10.69, "B2GP-PLYP-D3(BJ)": 12.23, "CCSD(T)": 11.02}, {"member": "IrO2Cl (X = Cl)", "note": "The double hybrid lies 0.61 eV outside the other functionals' range for this value. Either side may be wrong, as where one determinant describes a species badly. In the reference determinant of B2GP-PLYP-D3(BJ), IrO2Cl⁺ at the neutral's structure is a mixture of spins (⟨S²⟩ is 0.96, against 0.75 for a pure doublet), which makes B2GP-PLYP-D3(BJ) less sure.", "ωB97M-V": 10.74, "PBE0-D3(BJ)": 10.54, "r²SCAN-D4": 10.25, "B2GP-PLYP-D3(BJ)": 11.35, "CCSD(T)": 10.52}, {"member": "IrO2Br (X = Br)", "ωB97M-V": 10.43, "PBE0-D3(BJ)": 10.22, "r²SCAN-D4": 9.97, "B2GP-PLYP-D3(BJ)": 10.08, "CCSD(T)": 10.2}, {"member": "IrO2I (X = I)", "ωB97M-V": 9.81, "PBE0-D3(BJ)": 9.68, "r²SCAN-D4": 9.46, "B2GP-PLYP-D3(BJ)": 9.54, "CCSD(T)": 9.61}, {"member": "IrO2(OH) (X = OH, hydroxo)", "note": "The double hybrid lies 1.08 eV outside the other functionals' range for this value. Either side may be wrong, as where one determinant describes a species badly. In the reference determinant of B2GP-PLYP-D3(BJ), IrO2(OH)⁺ at the neutral's structure is a mixture of spins (⟨S²⟩ is 1.06, against 0.75 for a pure doublet), which makes B2GP-PLYP-D3(BJ) less sure.", "ωB97M-V": 10.77, "PBE0-D3(BJ)": 10.63, "r²SCAN-D4": 10.36, "B2GP-PLYP-D3(BJ)": 11.85, "CCSD(T)": 10.7}], "agreement": {"margin": 0.05, "all methods": {"on_each_member's_sign": {"agree": 6, "disagree": 0}, "on_each_pair's_order": {"agree": 11, "disagree": 3, "too_close_to_tell": 1}}, "PBE0-D3(BJ) against ωB97M-V": {"on_each_member's_sign": {"agree": 6, "disagree": 0}, "on_each_pair's_order": {"agree": 13, "disagree": 0, "too_close_to_tell": 2}, "mean_difference": -0.16, "mean_absolute_difference_as_percent_of_the_mean_size": 1.5, "mean_absolute_difference_in_changes_between_members_as_percent_of_their_mean_size": 6.9}, "r²SCAN-D4 against ωB97M-V": {"on_each_member's_sign": {"agree": 6, "disagree": 0}, "on_each_pair's_order": {"agree": 13, "disagree": 0, "too_close_to_tell": 2}, "mean_difference": -0.413, "mean_absolute_difference_as_percent_of_the_mean_size": 3.9, "mean_absolute_difference_in_changes_between_members_as_percent_of_their_mean_size": 13.6}, "B2GP-PLYP-D3(BJ) against ωB97M-V": {"on_each_member's_sign": {"agree": 6, "disagree": 0}, "on_each_pair's_order": {"agree": 11, "disagree": 2, "too_close_to_tell": 2}, "mean_difference": 0.293, "mean_absolute_difference_as_percent_of_the_mean_size": 5.9, "mean_absolute_difference_in_changes_between_members_as_percent_of_their_mean_size": 140.8}, "CCSD(T) against ωB97M-V": {"on_each_member's_sign": {"agree": 6, "disagree": 0}, "on_each_pair's_order": {"agree": 13, "disagree": 0, "too_close_to_tell": 2}, "mean_difference": -0.183, "mean_absolute_difference_as_percent_of_the_mean_size": 1.7, "mean_absolute_difference_in_changes_between_members_as_percent_of_their_mean_size": 14.5}}}, {"quantity": "the adiabatic ionisation energy, in eV", "methods_and_checks": ["Single points in PySCF, in a triple-zeta basis with diffuse functions (quadruple zeta for CCSD(T)), on ωB97X-D3(BJ) structures, with a shared spin–orbit shift and, unless the value is vertical, zero-point energy. A member may never have been made. Each ion has the lowest form that any start reached. Other isomers weren't searched for, and may lie lower. The check that follows covers only the members that are marked as within it. On 23 measured adiabatic ionisation energies of transition metals' compounds (small oxides, carbonyls, Cp compounds and three monofluorides), ωB97M-V is off by a mean of 0.22 eV (2.9%), which passes the limit of 5% that was set beforehand, as do its trends."], "members": [{"member": "IrO2H (X = H)", "ωB97M-V": 10.95, "PBE0-D3(BJ)": 10.83, "r²SCAN-D4": 10.66, "B2GP-PLYP-D3(BJ)": 10.9, "CCSD(T)": 10.85}, {"member": "IrO2F (X = F)", "note": "In the reference determinant of CCSD(T), IrO2F⁺ is a mixture of spins (⟨S²⟩ is 0.96, against 0.75 for a pure doublet), which makes CCSD(T) and B2GP-PLYP-D3(BJ) less sure.", "ωB97M-V": 10.9, "PBE0-D3(BJ)": 10.78, "r²SCAN-D4": 10.53, "B2GP-PLYP-D3(BJ)": 11.37, "CCSD(T)": 11.0}, {"member": "IrO2Cl (X = Cl)", "note": "In the reference determinant of B2GP-PLYP-D3(BJ), IrO2Cl⁺ is a mixture of spins (⟨S²⟩ is 0.91, against 0.75 for a pure doublet), which makes B2GP-PLYP-D3(BJ) less sure.", "ωB97M-V": 10.52, "PBE0-D3(BJ)": 10.33, "r²SCAN-D4": 10.07, "B2GP-PLYP-D3(BJ)": 10.83, "CCSD(T)": 10.41}, {"member": "IrO2Br (X = Br)", "ωB97M-V": 10.27, "PBE0-D3(BJ)": 10.07, "r²SCAN-D4": 9.83, "B2GP-PLYP-D3(BJ)": 10.06, "CCSD(T)": 10.14}, {"member": "IrO2I (X = I)", "ωB97M-V": 9.79, "PBE0-D3(BJ)": 9.63, "r²SCAN-D4": 9.42, "B2GP-PLYP-D3(BJ)": 9.54, "CCSD(T)": 9.63}, {"member": "IrO2(OH) (X = OH, hydroxo)", "note": "The double hybrid lies 0.60 eV outside the other functionals' range for this value. Either side may be wrong, as where one determinant describes a species badly. In the reference determinant of B2GP-PLYP-D3(BJ), IrO2(OH)⁺ is a mixture of spins (⟨S²⟩ is 0.99, against 0.75 for a pure doublet), which makes B2GP-PLYP-D3(BJ) less sure.", "ωB97M-V": 10.35, "PBE0-D3(BJ)": 10.22, "r²SCAN-D4": 10.0, "B2GP-PLYP-D3(BJ)": 10.95, "CCSD(T)": 10.35}], "agreement": {"margin": 0.05, "all methods": {"on_each_member's_sign": {"agree": 6, "disagree": 0}, "on_each_pair's_order": {"agree": 12, "disagree": 2, "too_close_to_tell": 1}}, "PBE0-D3(BJ) against ωB97M-V": {"on_each_member's_sign": {"agree": 6, "disagree": 0}, "on_each_pair's_order": {"agree": 14, "disagree": 0, "too_close_to_tell": 1}, "mean_difference": -0.153, "mean_absolute_difference_as_percent_of_the_mean_size": 1.5, "mean_absolute_difference_in_changes_between_members_as_percent_of_their_mean_size": 8.1}, "r²SCAN-D4 against ωB97M-V": {"on_each_member's_sign": {"agree": 6, "disagree": 0}, "on_each_pair's_order": {"agree": 14, "disagree": 0, "too_close_to_tell": 1}, "mean_difference": -0.378, "mean_absolute_difference_as_percent_of_the_mean_size": 3.6, "mean_absolute_difference_in_changes_between_members_as_percent_of_their_mean_size": 13.6}, "B2GP-PLYP-D3(BJ) against ωB97M-V": {"on_each_member's_sign": {"agree": 6, "disagree": 0}, "on_each_pair's_order": {"agree": 12, "disagree": 1, "too_close_to_tell": 2}, "mean_difference": 0.145, "mean_absolute_difference_as_percent_of_the_mean_size": 3.0, "mean_absolute_difference_in_changes_between_members_as_percent_of_their_mean_size": 84.6}, "CCSD(T) against ωB97M-V": {"on_each_member's_sign": {"agree": 6, "disagree": 0}, "on_each_pair's_order": {"agree": 14, "disagree": 0, "too_close_to_tell": 1}, "mean_difference": -0.0667, "mean_absolute_difference_as_percent_of_the_mean_size": 1.0, "mean_absolute_difference_in_changes_between_members_as_percent_of_their_mean_size": 21.6}}}, {"quantity": "the adiabatic electron affinity, in eV", "methods_and_checks": ["Single points in PySCF, in a triple-zeta basis with diffuse functions (quadruple zeta for CCSD(T)), on ωB97X-D3(BJ) structures, with a shared spin–orbit shift and, unless the value is vertical, zero-point energy. A member may never have been made. Each ion has the lowest form that any start reached. Other isomers weren't searched for, and may lie lower. The check that follows covers only the members that are marked as within it. On 36 measured adiabatic electron affinities of transition metals' compounds (mostly oxides and carbonyls, with only two halides), ωB97M-V is off by a mean of 0.20 eV (9.8%), which passes the limit of 12% that was set beforehand, as do its trends."], "members": [{"member": "IrO2H (X = H)", "ωB97M-V": 2.02, "PBE0-D3(BJ)": 1.94, "r²SCAN-D4": 1.85, "B2GP-PLYP-D3(BJ)": 1.66, "CCSD(T)": 1.76}, {"member": "IrO2F (X = F)", "ωB97M-V": 2.77, "PBE0-D3(BJ)": 2.67, "r²SCAN-D4": 2.53, "B2GP-PLYP-D3(BJ)": 2.35, "CCSD(T)": 2.48}, {"member": "IrO2Cl (X = Cl)", "ωB97M-V": 2.77, "PBE0-D3(BJ)": 2.67, "r²SCAN-D4": 2.55, "B2GP-PLYP-D3(BJ)": 2.38, "CCSD(T)": 2.51}, {"member": "IrO2Br (X = Br)", "ωB97M-V": 2.74, "PBE0-D3(BJ)": 2.63, "r²SCAN-D4": 2.52, "B2GP-PLYP-D3(BJ)": 2.34, "CCSD(T)": 2.48}, {"member": "IrO2I (X = I)", "ωB97M-V": 2.69, "PBE0-D3(BJ)": 2.58, "r²SCAN-D4": 2.47, "B2GP-PLYP-D3(BJ)": 2.29, "CCSD(T)": 2.42}, {"member": "IrO2(OH) (X = OH, hydroxo)", "ωB97M-V": 2.36, "PBE0-D3(BJ)": 2.25, "r²SCAN-D4": 2.12, "B2GP-PLYP-D3(BJ)": 1.97, "CCSD(T)": 2.09}], "agreement": {"margin": 0.05, "all methods": {"on_each_member's_sign": {"agree": 6, "disagree": 0}, "on_each_pair's_order": {"agree": 11, "disagree": 0, "too_close_to_tell": 4}}, "PBE0-D3(BJ) against ωB97M-V": {"on_each_member's_sign": {"agree": 6, "disagree": 0}, "on_each_pair's_order": {"agree": 11, "disagree": 0, "too_close_to_tell": 4}, "mean_difference": -0.102, "mean_absolute_difference_as_percent_of_the_mean_size": 4.0, "mean_absolute_difference_in_changes_between_members_as_percent_of_their_mean_size": 3.8}, "r²SCAN-D4 against ωB97M-V": {"on_each_member's_sign": {"agree": 6, "disagree": 0}, "on_each_pair's_order": {"agree": 11, "disagree": 0, "too_close_to_tell": 4}, "mean_difference": -0.218, "mean_absolute_difference_as_percent_of_the_mean_size": 8.5, "mean_absolute_difference_in_changes_between_members_as_percent_of_their_mean_size": 8.2}, "B2GP-PLYP-D3(BJ) against ωB97M-V": {"on_each_member's_sign": {"agree": 6, "disagree": 0}, "on_each_pair's_order": {"agree": 11, "disagree": 0, "too_close_to_tell": 4}, "mean_difference": -0.393, "mean_absolute_difference_as_percent_of_the_mean_size": 15.4, "mean_absolute_difference_in_changes_between_members_as_percent_of_their_mean_size": 6.8}, "CCSD(T) against ωB97M-V": {"on_each_member's_sign": {"agree": 6, "disagree": 0}, "on_each_pair's_order": {"agree": 11, "disagree": 0, "too_close_to_tell": 4}, "mean_difference": -0.268, "mean_absolute_difference_as_percent_of_the_mean_size": 10.5, "mean_absolute_difference_in_changes_between_members_as_percent_of_their_mean_size": 3.8}}}, {"quantity": "the peak of the total cross section for ionisation by electrons, in Å²", "methods_and_checks": ["The binary-encounter-Bethe (BEB) model, on PySCF's Hartree–Fock orbitals with its threshold moved to DFT's ionisation energy, or on G₀W₀'s levels from ωB97X-D3(BJ). Both have core potentials beyond Ne. On 1 measured peak cross section of a transition metal's compound, BEB on Hartree–Fock's levels is off by 0.30 Å² (2.0%), but that is too few to judge."], "members": [{"member": "IrO2H (X = H)", "BEB on Hartree–Fock's levels": 7.24, "BEB on G₀W₀'s levels": 8.53}, {"member": "IrO2F (X = F)", "BEB on Hartree–Fock's levels": 7.7, "BEB on G₀W₀'s levels": 9.05}, {"member": "IrO2Cl (X = Cl)", "BEB on Hartree–Fock's levels": 9.4, "BEB on G₀W₀'s levels": 11.2}, {"member": "IrO2Br (X = Br)", "BEB on Hartree–Fock's levels": 10.1, "BEB on G₀W₀'s levels": 12.0}, {"member": "IrO2I (X = I)", "BEB on Hartree–Fock's levels": 11.1, "BEB on G₀W₀'s levels": 13.0}, {"member": "IrO2(OH) (X = OH, hydroxo)", "BEB on Hartree–Fock's levels": 8.39, "BEB on G₀W₀'s levels": 10.1}], "agreement": {"BEB on G₀W₀'s levels against BEB on Hartree–Fock's levels": {"on_each_member's_sign": {"agree": 6, "disagree": 0}, "on_each_pair's_order": {"agree": 15, "disagree": 0}, "mean_difference": 1.66, "mean_absolute_difference_as_percent_of_the_mean_size": 18.4, "mean_absolute_difference_in_changes_between_members_as_percent_of_their_mean_size": 17.4}}}, {"quantity": "the mean static electronic polarisability, in Å³", "methods_and_checks": ["ωB97M-V without its VV10 term, in PySCF, with all electrons in x2c-TZVPPall and diffuse functions. The polarisability is the electronic part alone, from the dipole in small static fields. The check that follows covers only the members that are marked as within it. On 16 measured polarisabilities (of hydrides, halides, three metallocenes and OsO4), ωB97M-V is off by a mean of 0.31 Å³ (3.6%), which passes the limit of 6% that was set beforehand, as do its trends."], "members": [{"member": "IrO2H (X = H)", "ωB97M-V": 6.28}, {"member": "IrO2F (X = F)", "ωB97M-V": 6.15}, {"member": "IrO2Cl (X = Cl)", "ωB97M-V": 8.27}, {"member": "IrO2Br (X = Br)", "ωB97M-V": 9.38}, {"member": "IrO2I (X = I)", "ωB97M-V": 11.3}, {"member": "IrO2(OH) (X = OH, hydroxo)", "ωB97M-V": 6.91}]}]}